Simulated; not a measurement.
{"formula": "Pr4O4(AsO4)Br", "space_group": "P4_2/m", "property": "electric field gradients and quadrupole couplings", "method": {"name": "r²SCAN", "program": "our DFT code", "known_error": "In our tests on 74 crystals, 83 quadrupole couplings of various elements lay typically 10% from the measured ones, and within 25% four times in five, though small ones can be far off."}, "notes": ["The gradients are for atoms at rest. Vzz is the tensor's principal value of largest size. A coupling is the size of eQVzz/h, for the isotope's tabulated quadrupole moment Q (Stone, IAEA, INDC(NDS)-0833, 2021). A site's number counts its element's sites in the structure's order.", "Any hyperfine field from the 4f moments of Pr is left out.", "The remaining notes are on the crystal's structure and ground state.", "Pr is calculated as trivalent, with its 4f electrons held in the core, so their moment and levels are left out. Its PAW file is pslibrary's, regenerated with an added f projector that was set by agreement with VASP.", "Pr's filled 4f level can really lie above the anions' bands, and narrow the gap greatly.", "The gap in r²SCAN is usually too narrow, unless a real 4f level lies inside it."], "caution": "Some of these results are doubtful; see the notes after them.", "structure": {"cell": {"a": 8.402, "c": 13.361}, "sites": [["Pr", "8k", 0.013, 0.2438, 0.1669], ["Pr", "8k", 0.2437, 0.5166, 0.3316], ["As", "4j", 0.2526, 0.9558, 0], ["O", "2e", 0, 0, 0.25], ["O", "2f", 0.5, 0.5, 0.25], ["O", "4i", 0, 0.5, 0.238], ["O", "4j", 0.0882, 0.8368, 0], ["O", "4j", 0.4163, 0.8361, 0], ["O", "8k", 0.0682, 0.7476, 0.396], ["O", "8k", 0.2488, 0.2555, 0.2694], ["Br", "4j", 0.2524, 0.4412, 0]], "relaxed_in": "r²SCAN", "starting_structure": "a calculated one from the Materials Project"}, "values": {"sites": {"Pr1": {"Vzz_1e21_V_per_m2": null}, "Pr2": {"Vzz_1e21_V_per_m2": null}, "As": {"Vzz_1e21_V_per_m2": 3.48, "asymmetry": 0.72, "isotope": "75As", "quadrupole_coupling_size_MHz": 26.2, "highest_NQR_line_MHz": 14.2}, "O1": {"Vzz_1e21_V_per_m2": -1.1, "asymmetry": 0.0, "isotope": "17O", "quadrupole_coupling_size_MHz": 0.679, "highest_NQR_line_MHz": 0.204}, "O2": {"Vzz_1e21_V_per_m2": 1.25, "asymmetry": 0.0, "isotope": "17O", "quadrupole_coupling_size_MHz": 0.774, "highest_NQR_line_MHz": 0.232}, "O3": {"Vzz_1e21_V_per_m2": 1.18, "asymmetry": 0.96, "isotope": "17O", "quadrupole_coupling_size_MHz": 0.733, "highest_NQR_line_MHz": 0.195}, "O4": {"Vzz_1e21_V_per_m2": 12.4, "asymmetry": 0.2, "isotope": "17O", "quadrupole_coupling_size_MHz": 7.65, "highest_NQR_line_MHz": 2.28}, "O5": {"Vzz_1e21_V_per_m2": 12.3, "asymmetry": 0.23, "isotope": "17O", "quadrupole_coupling_size_MHz": 7.64, "highest_NQR_line_MHz": 2.27}, "O6": {"Vzz_1e21_V_per_m2": 12.5, "asymmetry": 0.14, "isotope": "17O", "quadrupole_coupling_size_MHz": 7.72, "highest_NQR_line_MHz": 2.31}, "O7": {"Vzz_1e21_V_per_m2": 1.53, "asymmetry": 0.41, "isotope": "17O", "quadrupole_coupling_size_MHz": 0.946, "highest_NQR_line_MHz": 0.275}, "Br": {"Vzz_1e21_V_per_m2": -9.38, "asymmetry": 0.15, "Vzz_axis": "at right angles to c", "isotope": "79Br", "quadrupole_coupling_size_MHz": 70.0, "highest_NQR_line_MHz": 35.1}}}, "ground_state": {"method": "r²SCAN", "program": "our DFT code", "energy_above_hull_meV_per_atom": 0, "magnetic_order_without_4f_moments": "none"}, "notes_on_the_results": {"notes": ["In 10²¹ V/m², Vzz comes out as +14.7 (asymmetry 0.44) at Pr1 and +16.4 (asymmetry 0.25) at Pr2. That isn't given as a value, since the 4f electrons are frozen as a round shell, which leaves out their own gradient.", "Among the atoms of Br, Vzz lies along 2 different directions.", "By Löwdin's projections, Br's p orbital along the axis of Vzz holds 1.87 electrons, and the two across it 1.82 each on average. These counts move charge from anions to cations, so they compare only between sites with like neighbours, and to about 0.03 electron. In our tests an imbalance of under 0.2 electron followed the gradient poorly.", "Where the asymmetry is near 1, Vzz's sign and axis say little."]}, "run_times": {"this_property": ["Our DFT code, r²SCAN single point with electric field gradients (56 atoms, 75 k-points): 45 s on 16 vCPUs (Intel Xeon).", "Our DFT code, r²SCAN single point (56 atoms, 75 k-points): 87 s on 16 vCPUs (Intel Xeon).", "Together these used 35 vCPU-minutes."]}}